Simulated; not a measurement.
{"formula": "C17H16O", "space_group": "P2_1", "property": "effective masses", "method": {"name": "r²SCAN+rVV10 without spin–orbit coupling or phonons, as the bare bands' conductivity masses, averaged over each edge's carriers at 300 K", "program": "The DFT code and BoltzTraP2 26.3.1"}, "notes": ["A carrier's mass is the harmonic mean over directions.", "The distance to the next band is the least at one k-point, among the states within 0.1 eV of the edge.", "A density-of-states mass gives the effective density of states at 300 K, and can lie under the conductivity mass where a band isn't parabolic.", "Values are capped at 50 mₑ. A heavier mass is only rough, and the interpolation's noise can make it far too light.", "Coordinates of k are in the reciprocal axes of the conventional cell.", "The remaining notes are on the crystal's structure and ground state.", "In a crystal of molecules, the gap in r²SCAN+rVV10 was typically 35 to 45% narrower than by G₀W₀ in our tests."], "caution": "Some of these results are doubtful; see the notes after them.", "structure": {"cell": {"a": 5.998, "b": 7.289, "c": 13.324, "beta": 95.98}, "sites": [["C", "2a", 0.0177, 0, 0.4274], ["C", "2a", 0.076, 0.7451, 0.2508], ["C", "2a", 0.0766, 0.8375, 0.0281], ["C", "2a", 0.1206, 0.8354, 0.9276], ["C", "2a", 0.1438, 0.2871, 0.7082], ["C", "2a", 0.1638, 0.3991, 0.6299], ["C", "2a", 0.1824, 0.9154, 0.2101], ["C", "2a", 0.215, 0.0801, 0.3775], ["C", "2a", 0.2271, 0.9149, 0.1036], ["C", "2a", 0.2411, 0.8174, 0.7304], ["C", "2a", 0.2409, 0.0606, 0.2702], ["C", "2a", 0.2417, 0.6579, 0.3299], ["C", "2a", 0.2517, 0.9191, 0.4519], ["C", "2a", 0.3142, 0.7374, 0.4179], ["C", "2a", 0.3206, 0.9102, 0.9013], ["C", "2a", 0.4252, 0.9916, 0.0744], ["C", "2a", 0.4719, 0.9904, 0.9751], ["H", "2a", 0.0005, 0.7727, 0.8717], ["H", "2a", 0.0325, 0.5848, 0.5121], ["H", "2a", 0.0438, 0.6478, 0.1889], ["H", "2a", 0.0801, 0.2783, 0.9532], ["H", "2a", 0.0858, 0.8946, 0.712], ["H", "2a", 0.201, 0.6781, 0.7529], ["H", "2a", 0.2939, 0.2233, 0.7454], ["H", "2a", 0.2704, 0.2112, 0.4098], ["H", "2a", 0.3307, 0.4223, 0.6075], ["H", "2a", 0.3083, 0.5244, 0.3122], ["H", "2a", 0.3152, 0.1783, 0.2361], ["H", "2a", 0.3325, 0.8108, 0.6641], ["H", "2a", 0.3286, 0.9586, 0.5259], ["H", "2a", 0.3725, 0.5468, 0.0461], ["H", "2a", 0.4337, 0.6636, 0.4697], ["H", "2a", 0.4519, 0.5473, 0.8683], ["O", "2a", 0.3857, 0.907, 0.8063]], "relaxed_in": "r²SCAN+rVV10", "starting_structure": "a measured one from the Crystallography Open Database"}, "values": {"electron_mass_mₑ": 3.3, "electron_masses_by_direction_mₑ": {"along b": 2.2, "at 2° from a": 2.5, "at 2° from the normal to the ab plane": 16}, "electron_density_of_states_mass_mₑ": 3.0, "effective_density_of_conduction_states_at_300_K_per_cm3": 1.3e+20, "conduction_bottom_at": "zone-boundary point k = (0, 0, 0.5)", "distance_to_the_next_conduction_band_eV": 0.09, "hole_mass_mₑ": 21, "hole_masses_by_direction_mₑ": {"along b": 12, "at 3° from the normal to the ab plane": 19, "at 3° from a": "over 50"}, "hole_density_of_states_mass_mₑ": 12, "effective_density_of_valence_states_at_300_K_per_cm3": 1e+21, "valence_top_at": "near k = (0.18, 0, 0.13)", "distance_to_the_next_valence_band_eV": 0.0}, "ground_state": {"method": "r²SCAN+rVV10", "program": "dft", "energy_above_hull_meV_per_atom": 230, "magnetic_order": "none"}, "notes_on_the_results": {"notes": ["Holes, whose edge lies at a point near k = (0.18, 0, 0.13): 12.4 mₑ along b, 18.7 at 3° from the normal to the ab plane and 100 at 3° from a, with a harmonic mean of 20.8. Their density-of-states mass, with all bands and valleys, is 11.7 mₑ. At the edge's own wavevector, the next band lies 0.13 eV lower. Among the states within 0.1 eV of the edge, that vertical distance falls to zero.", "HSE06 puts the valence top at zone-boundary point k = (0.5, 0, 0), so the holes' masses may differ from these.", "The remaining notes are on the crystal's structure and ground state.", "Its volume ends 5% smaller than in the measured structure from which it began. The calculation leaves out thermal and zero-point expansion."], "on_the_method": {"known_error": "We have no test on crystals of molecules or on bands as narrow as its electrons' and holes', whose masses depend strongly on the functional, and whose real carriers often hop as small polarons."}}, "run_times": {"this_property": ["r²SCAN+rVV10 single point with band energies, 6 runs (68 atoms, 16 k-points): from 8 s (bands at 1 k-point) to 2.1 min (bands at 198 k-points) on 16 vCPUs, summing to 5.9 min.", "BoltzTraP2, band interpolation and Boltzmann transport (68 atoms, 6 bands, 208 irreducible k-points): 3 s on 4 vCPUs (Intel Xeon).", "Together these used 94 vCPU-minutes."]}}